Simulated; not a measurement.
{"step": "CCCCC* → CCCC* + C*", "face": "Ir(111)", "about": "Part of a survey of atoms and small clusters of C, B, Si and P, some with N or O, which a precursor or co-reactant might leave in the thermal atomic layer deposition of Ir on itself. The slab was cut from the crystal at rev-vdW-DF2's lattice (a = 3.859 Å), and is 11.1 Å thick, with its lowest 67% of atoms held. In rev-vdW-DF2's tests of this slab with Cl, CO and an adatom, a finer k-mesh than the energies' moved an energy of adsorption by up to 0.02 eV (1.0%), a wider cell (where the site was the same) by 0.05 eV (2.3%), and more held layers by 0.06 eV (2.9%), where the percentages are of those energies' mean size.", "method": "Plane-wave PAW DFT in our DFT code. rev-vdW-DF2 made the structures and vibrations, from starts that learned potentials proposed, and r²SCAN+rVV10, optB88-vdW and RPBE are single points on those structures. optB88-vdW is close kin to rev-vdW-DF2, so their agreement shows little, and RPBE has no dispersion, so it binds large fragments too weakly. A star marks what is adsorbed. Each fragment is alone in its cell on a clean face, where a film that grows is crowded and rough. Energies are electronic, with no zero-point energy unless they say so. The slab is Ir96, with its lowest 64 atoms held, in a cell of 1.03 nm² by 27.5 Å, with a dipole correction. Its k-mesh is 2×2 shifted for structures and 3×3 shifted for energies, which are extrapolated from a Gaussian smearing of 0.2 eV. Each energy had a search for lower electronic states. rev-vdW-DF2's also tested for a magnet, and the other methods have spin only where it found one. Wavenumbers are with the slab held still, so by the reduced mass the stretch of a bond to one of its atoms is too low, by up to about half where that atom is much the lighter. Reactants and products are each at their lowest found, and apart, from runs that aren't among those timed here. Atoms count as bonded within 1.22 times the sum of their covalent radii plus 0.1 Å, and hollows of different stacking aren't told apart.", "search": "The learned potential PET-MAD began 18 scans and 40 guesses with the bonds half made, and refined the lowest, which it also tried at 24 other places. Another learned potential climbed from 32 copies of the lowest tops. DFT tried 4 of the lowest paths, and a lower one may exist. Moves between sites and conformers are taken to be faster than the step. One calculator jumped between all these structures, which is the likely cause of any warning on its trajectory's energy.", "known_errors": ["Against 15 barriers of small molecules on Ru, Rh, Ir and NiAl, derived from measurements (three are those of functionals that match molecular beams, one of them RPBE), the mean absolute error was 0.41 eV (46% of the mean size) in rev-vdW-DF2, 0.50 (55%) in r²SCAN+rVV10, 0.35 (39%) in optB88-vdW and 0.16 (18%) in RPBE. On average rev-vdW-DF2 put the 7 from the gas 0.56 eV (77%) too low, the 5 splittings on the surface 0.29 eV (31%) too low and the 3 recombinations 0.28 eV (22%) too high. In rev-vdW-DF2, 29 differences between them of over 0.2 eV (0.87 on average) were 58% off, and 86% had the right sign. So rev-vdW-DF2 missed our pass mark (0.2 eV and 25%, with differences under 50% off and 85% right in sign). RPBE met it. Trends between faces are barely tested. No measured case had a halogen, a precursor or a large ligand, or was on Mo or a silicide.", "No measured case had B, Si, P, a bare cluster or a C–C scission, and the error in an energy of formation grows with each atom.", "A random 162 steps were searched again on PET-MAD alone, about three times as hard and from another seed. In rev-vdW-DF2 its top was over 0.1 eV lower (about 14% of a typical barrier) in 24, and that much higher in 11. Only 10 of the lower ones were converged saddles that lead to the products, and those were at most 0.5 eV lower.", "As a test of the program alone, VASP made r²SCAN+rVV10 single points on the same structures for 1099 steps of smaller fragments without spin. Its barriers differed from our DFT code's by a mean 0.004 eV (0.6% of their mean size), and by at most 0.03."], "outcome": "The top is a saddle that was converged on DFT's forces, with a negative curvature along its mode. DFT relaxations from its two sides gave the structures before and after it. Those could stop at 0.05 eV/Å, so either may be a shelf and no true minimum.", "top_above_the_reactants_eV": {"rev-vdW-DF2": 1.28, "r²SCAN+rVV10": 1.16, "optB88-vdW": 1.48, "RPBE": 1.38, "range": "0.32 eV, 24% of their mean size (0.32 eV without RPBE)"}, "reaction_energy_eV": {"rev-vdW-DF2": -0.15, "r²SCAN+rVV10": -0.38, "optB88-vdW": -0.03, "RPBE": -0.06, "range": "0.35 eV, 226% of their mean size (0.35 eV without RPBE)", "signs": "too near zero to tell"}, "rates": {"about": "By transition-state theory, at kT/h over the highest in free energy of the top and the two sides, with no tunnelling, diffusion or count of equivalent paths. Where two fragments meet, a constant is per site, and is to be multiplied by both coverages. The adsorbate's atoms vibrate harmonically on a rigid slab, with imaginary modes and those under 50 cm⁻¹ raised to that, which understates the entropy of what is loosely bound.", "°C": [200, 300, 400], "forward": {"rev-vdW-DF2_zero_point_change_to_the_top_eV": -0.06, "rev-vdW-DF2_prefactor_over_the_top_at_300_°C_per_s": "2.2e+12", "log10_rate_constant_per_s": {"rev-vdW-DF2": [-0.7, 1.6, 3.2], "r²SCAN+rVV10": [0.6, 2.7, 4.1], "optB88-vdW": [-2.8, -0.1, 1.8], "RPBE": [-1.7, 0.8, 2.5], "range": [3.4, 2.8, 2.3], "range_without_RPBE": [3.4, 2.8, 2.3]}}, "backward": {"rev-vdW-DF2_zero_point_change_to_the_top_eV": -0.07, "rev-vdW-DF2_prefactor_over_the_top_at_300_°C_per_s": "1.7e+13", "log10_rate_constant_per_s": {"rev-vdW-DF2": [-1.4, 1.2, 3.1], "r²SCAN+rVV10": [-2.5, 0.3, 2.3], "optB88-vdW": [-2.2, 0.6, 2.5], "RPBE": [-1.5, 1.2, 3.0], "range": [1.1, 0.9, 0.8], "range_without_RPBE": [1.1, 0.9, 0.8]}}}, "in_rev-vdW-DF2": {"apart": {"CCCCC*": "C to 3 Ir (×2); C to 1 Ir (×2)", "C*": "C to 3 Ir", "CCCC*": "C to 3 Ir (×2); C to 1 Ir (×2)"}, "along_the_path": {"before": {"eV_against_the_top_on_the_structures_mesh": -0.57, "parting_C4–C5_Å": 1.48, "bonded": "C to 3 Ir (×2); C to 2 Ir (×3)"}, "top": {"eV_against_the_top_on_the_structures_mesh": 0.0, "parting_C4–C5_Å": 2.06, "bonded": "C to 3 Ir (×2); C to 2 Ir (×3)"}, "after": {"eV_against_the_top_on_the_structures_mesh": -0.74, "parting_C4–C5_Å": 3.21, "bonded": "C to 2 Ir (×4); C to 3 Ir"}}, "at_the_top": {"bonds_to_the_slab_Å": {"C1–Ir(s)": [1.9, 2.23, 2.29], "C2–Ir(s)": [2.11, 2.33], "C3–Ir(s)": [2.15, 2.15], "C4–Ir(s)": [2.04, 2.24], "C5–Ir(s)": [1.94, 2.01, 2.03]}, "own_bonds_Å": {"C1–C2": 1.37, "C2–C3": 1.4, "C3–C4": 1.38}, "bader_charge_e": -1.15, "bader_charges_e": {"C1": -0.28, "C2": -0.11, "C3": -0.28, "C4": -0.08, "C5": -0.4}, "work_function_eV": {"clean": 5.75, "with_it": 5.59}, "d_band_centre_of_the_bonded_atoms_when_clean_eV": -2.13, "largest_move_of_a_slab_atom_Å": 0.19, "wavenumbers_cm-1": "375i 163 240 271 346 384 391 430 478 493 537 593 833 1327 1520", "structure_Å": "C1 0.00 0.00 1.45; C2 -0.09 -1.32 1.80; C3 0.81 -2.39 1.69; C4 1.49 -3.59 1.71; C5 0.23 -5.13 1.19; Ir(s) -1.39 -1.16 0.15; Ir(s) 1.51 -1.10 0.12; Ir(s) 0.06 1.32 0.09; Ir(s) 0.03 -3.48 0.01; Ir(s) 2.84 -3.57 0.18; Ir(s) 1.51 -5.97 0.01; Ir(s) -1.30 -5.88 0.12"}}, "run_times": ["a search for a fragment's poses with the learned potential PET-MAD (101 atoms): 527 s on 16 vCPUs (AMD EPYC).", "a search for a step's saddles with the learned potential PET-MAD (101 atoms): 727 s on 16 vCPUs (AMD EPYC).", "rev-vdW-DF2 search for a saddle and its ends in our DFT code, with the learned potential PET-MAD choosing the steps, 2 runs (101 atoms): 569 to 932 s each on 16 vCPUs (AMD EPYC).", "rev-vdW-DF2 relaxation of a slab in our DFT code (96 atoms): 58 s on 16 vCPUs (AMD EPYC).", "rev-vdW-DF2 single point on a slab in our DFT code, with a search for lower electronic states, 3 runs (96 to 101 atoms): 30 to 476 s each on 16 vCPUs (AMD EPYC).", "r²SCAN+rVV10 single point on a slab in our DFT code, with a search for lower electronic states, 2 runs (96 to 101 atoms): 206 to 459 s each on 16 vCPUs (AMD EPYC, Intel Xeon).", "optB88-vdW single point on a slab in our DFT code, with a search for lower electronic states, 2 runs (96 to 101 atoms): 52 to 151 s each on 16 vCPUs (AMD EPYC, Intel Xeon).", "RPBE single point on a slab in our DFT code, with a search for lower electronic states, 2 runs (96 to 101 atoms): 39 to 89 s each on 16 vCPUs (AMD EPYC, Intel Xeon).", "searches for saddles and their ends with a learned potential, and not DFT (101 atoms): 12 s on one shared H100.", "rev-vdW-DF2 force constants of an adsorbate by finite differences in our DFT code (101 atoms): 699 s on 16 vCPUs (AMD EPYC)."]}